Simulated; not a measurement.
{"formula": "V2MoAl", "space_group": "P4/mmm", "property": "orbital make-up of the electronic states", "method": {"name": "r²SCAN, with Löwdin's projections of the states", "program": "our DFT code", "known_error": "In our tests on 61 crystals, our DFT code and VASP agreed within 0.05 eV on a centre and 1 point on a share nine times in ten, but another choice of orbitals often changes a share by 10 to 60% of itself, and typically moves a centre by 0.1 eV, or by 0.3 for an early metal's d and 0.7 for a metal's p."}, "notes": ["Our DFT code projects the states on free atoms' orbitals, made orthogonal by Löwdin's method, and our own script averages over energy, so counts and shares are approximate.", "A shell's centre is the mean energy of the middle 80% of its filled states, over all its element's atoms, and its marks are the means around their 10% and 90% points. Its count includes its share of the bonds, so a formally empty shell has one too.", "Energies are from the Fermi level, and states are counted down to −17 eV. A shell may have gaps between its marks, so its centre is a mean and needn't be a level. Weight in a distant band can pull a mark far out, and the centre too.", "Densities of states are of both spins, and are converged to about 5%, except beside narrow peaks and in dips. Those at the Fermi level are averaged over about 0.1 eV, so beside a steep edge they take in its tail.", "The rest of the states lies in shells that aren't named, such as most elements' outer s, or in no orbital, as between the atoms. Most metals' empty p shells aren't projected on, so their neighbours' counts and shares take in part of that weight.", "The remaining notes are on the crystal's structure and ground state.", "r²SCAN can give a metal moments that are too large, or that the real one lacks, and can choose the wrong order."], "structure": {"cell": {"a": 3.147, "c": 5.873}, "sites": [["V", "2g", 0, 0, 0.2401], ["Mo", "1c", 0.5, 0.5, 0], ["Al", "1d", 0.5, 0.5, 0.5]], "relaxed_in": "r²SCAN", "starting_structure": "a calculated one from the Alexandria database"}, "values": {"filled_shells": {"V 3d": {"electrons_per_atom": 3.9, "centre_eV": -1.9, "lower_mark_eV": -3.9, "upper_mark_eV": -0.5}, "Mo 4d": {"electrons_per_atom": 5.4, "centre_eV": -2.54, "lower_mark_eV": -4.0, "upper_mark_eV": -1.1}, "Al 3p": {"electrons_per_atom": 2.5, "centre_eV": -3.12, "lower_mark_eV": -6.2, "upper_mark_eV": -1.0}}, "states_at_the_fermi_level_per_eV_per_atom": 0.61, "mean_states_per_eV_per_atom_in_ranges_from_the_fermi_level": {"−1.5 to 0 eV": 0.86, "−0.3 to 0 eV": 0.65, "0 to 0.3 eV": 0.53, "0 to 1.5 eV": 0.94}, "shares_at_the_fermi_level_percent": {"V 3d": 73, "Mo 4d": 11, "Al 3p": 3, "the rest": 12}, "states_at_the_fermi_level_per_eV_per_atom_of_its_element": {"V 3d": 0.89, "Mo 4d": 0.27, "Al 3p": 0.085}}, "ground_state": {"method": "r²SCAN", "program": "our DFT code", "energy_above_hull_meV_per_atom": 72, "magnetic_order": "antiferromagnetic"}, "notes_on_the_results": {"notes": ["Within 1.5 eV of the Fermi level the density of states, per eV and atom and averaged over about 0.1 eV, is highest (1.70) at +0.75 eV. It stays above half of that from +0.38 to +1.13 eV. Within 1.5 eV of the Fermi level it is lowest (0.36) at −0.45 eV.", "The remaining notes are on the crystal's structure and ground state.", "Another structure of this formula, one from OQMD in space group Ama2, lies 27 meV per atom below the crystal."]}, "run_times": {"this_property": ["Our DFT code, r²SCAN single point with density of states (4 atoms, 726 k-points, 4,851-point k-mesh for the density of states, spin-polarised): 1.8 min on 4 vCPUs (Intel Xeon)."]}}